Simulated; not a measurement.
{"formula": "BiMn2O5", "space_group": "Pbam", "property": "electronic permittivity and Born charges", "method": {"name": "HSE06 perturbation theory, with the ions held, on the structure from r²SCAN+U (U = 1.7 eV on Mn), in its magnetic order and averaged over that order's domains", "program": "dft", "known_error": "In our tests of HSE06 on 15 magnetic insulators, beside four in which it gave no value or didn't finish, the electronic permittivity was typically 6% from the measured one, and no crystal's mean error was much over 10%, except in two compounds of Eu, whose values were 20 and 51% too high."}, "notes": ["The indices and the reflectance, at normal incidence, hold well below the gap and above the vibrations, and the polarisability is by Clausius and Mossotti's relation. A single permittivity is a mean over directions, and the single index and the reflectance follow from the mean electronic permittivity. The principal indices are listed lowest first, and the birefringence is their spread.", "Tensors have x along a and y in the plane of a and b, and a Born tensor is that of the atom at its site's listed position, with a row for each direction of the field. An element's sites are numbered in the structure's order.", "The structure's stability wasn't tested in HSE06.", "The values leave out spin–orbit coupling.", "The remaining notes are on the crystal's structure and ground state.", "In our tests on oxides, the gap in r²SCAN with a U missed measured ones by 0.5 eV on average, and was about as often too wide as too narrow.", "r²SCAN+U can choose the wrong magnetic order, or give one to a crystal that really has none."], "caution": "Some of these results are doubtful; see the notes after them.", "values": {"electronic_permittivity": 6.48, "refractive_index": 2.55, "principal_refractive_indices": [2.372, 2.597, 2.659], "birefringence": 0.287, "reflectance_below_the_gap": 0.19, "electronic_polarisability_Å3_per_formula_unit": 14.4, "electronic_permittivity_tensor": [[5.63, 0, 0], [0, 6.75, 0], [0, 0, 7.07]], "born_charges_e": [{"site": "Bi", "mean": 5.08, "tensor": [[5.58, 0.49, 0], [0.41, 5.13, 0], [0, 0, 4.53]]}, {"site": "Mn1", "mean": 4.2, "tensor": [[2.61, -0.8, 0], [-0.94, 4.06, 0], [0, 0, 5.92]]}, {"site": "Mn2", "mean": 3.55, "tensor": [[2.32, 0.34, 0], [0.67, 4.5, 0], [0, 0, 3.83]]}, {"site": "O1", "mean": -2.62, "tensor": [[-1.81, 0.17, 0], [-0.07, -2.97, 0], [0, 0, -3.09]]}, {"site": "O2", "mean": -2.87, "tensor": [[-2.09, -0.01, 0], [0.33, -3.18, 0], [0, 0, -3.35]]}, {"site": "O3", "mean": -2.08, "tensor": [[-1.97, -0.53, 0], [-0.55, -1.17, 0], [0, 0, -3.1]]}, {"site": "O4", "mean": -2.63, "tensor": [[-2.32, 0.37, 0.34], [0.28, -3.18, 0.84], [0.74, 0.53, -2.37]]}]}, "structure": {"cell": {"a": 7.562, "b": 8.555, "c": 5.785}, "sites": [["Bi", "4g", 0.158, 0.3348, 0], ["Mn", "4e", 0, 0, 0.259], ["Mn", "4h", 0.0927, 0.6503, 0.5], ["O", "4f", 0, 0.5, 0.2859], ["O", "4g", 0.1543, 0.0561, 0], ["O", "4h", 0.1448, 0.0727, 0.5], ["O", "8i", 0.1128, 0.8004, 0.2531]], "relaxed_in": "r²SCAN+U (U = 1.7 eV on Mn)", "starting_structure": "a measured one from the Crystallography Open Database"}, "ground_state": {"method": "r²SCAN+U", "program": "dft", "energy_above_hull_meV_per_atom": 0, "magnetic_order": "antiferromagnetic"}, "notes_on_the_results": {"notes": ["The field's k-mesh was a little too coarse. So HSE06's response is corrected by half of the change that PBEsol+U shows from that mesh to a converged one, since HSE06's electronic permittivity changed by about that share in our tests. Uncorrected, the mean electronic permittivity is 6.38.", "The remaining notes are on the crystal's structure and ground state.", "An atom of Mn has a shortest bond of 1.88 Å, against 1.73 in the starting structure. So it may have ended in a higher spin state than the real crystal's, and then the structure, moments and gap aren't the real one's."]}, "run_times": {"this_property": ["HSE06 single point (64 atoms, 6 k-points, spin-polarised): 36 min on 16 vCPUs (Intel Xeon).", "HSE06 DFPT permittivity and Born charges with their ground state (64 atoms, 6 k-points, spin-polarised): 65 min on 32 vCPUs (AMD EPYC).", "PBEsol+U single point, 2 runs (64 atoms, 12 k-points, spin-polarised): 61 to 81 s each on 4 vCPUs (Intel Xeon).", "PBEsol+U single point (64 atoms, 60 k-points, spin-polarised): 1.8 min on 16 vCPUs (Intel Xeon).", "PBEsol+U search for the lowest filling of the orbitals (64 atoms, 4 k-points, spin-polarised, light settings): 61 s on 4 vCPUs (Intel Xeon).", "PBEsol+U single point with band energies, 2 runs (64 atoms, 60 k-points, spin-polarised): 3.9 min (bands at 80 k-points) and 5.5 min (bands at 81 k-points) on 16 vCPUs.", "PBEsol+U DFPT permittivity and Born charges with their ground state (64 atoms, 6 k-points, spin-polarised): 17 min on 16 vCPUs (Intel Xeon).", "PBEsol+U DFPT permittivity and Born charges with their ground state (64 atoms, 36 k-points, 192-point k-mesh for the field's response in a reduced basis, spin-polarised): 24 min on 32 vCPUs (AMD EPYC).", "Together these used 64 vCPU-hours."]}}